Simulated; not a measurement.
{"series": "Co between the atoms in AlN, at each charge, as a scatterer of heat", "what_changes": "the charge", "about": "These values are gathered from the members' own records, and the series may have further members that aren't given here. A pair of members is compared in the methods that have both. The methods disagree on it if two put it in opposite orders, each by more than any stated margin, and it's otherwise too close to tell if one is within that margin. Signs are counted likewise. A percentage is null where the mean size is within the margin. Agreement between methods doesn't show that they're right.", "quantities": [{"quantity": "the thermal resistivity that 1e20 defects per cm³ add at 300 K, in m K/kW", "methods_and_checks": ["Each value is from VASP's force constants in that method, our T-matrix for one defect, and phono3py's Boltzmann equation, with our own sum over the three lowest branches. HSE06 and PBEsol take part of their force constants from r²SCAN, so the three aren't independent. Scattering by free carriers is left out, and for dopants that give them the measured added resistivity is typically four times r²SCAN's. For other impurities r²SCAN's is typically off by a factor of 1.6, either way. Both missed our pass mark of 1.5. Defects nearly always lower the conductivity, so the tally of signs says little here."], "members": [{"member": "a charge of +1", "r²SCAN": 3.73, "HSE06": 3.66, "PBEsol": 4.21}, {"member": "a charge of −1", "r²SCAN": 4.71, "HSE06": 4.56, "PBEsol": 5.08}], "agreement": {"all methods": {"on_each_member's_sign": {"agree": 2, "disagree": 0}, "on_each_pair's_order": {"agree": 1, "disagree": 0}}, "HSE06 against r²SCAN": {"on_each_member's_sign": {"agree": 2, "disagree": 0}, "on_each_pair's_order": {"agree": 1, "disagree": 0}, "mean_difference": -0.11, "mean_absolute_difference_as_percent_of_the_mean_size": 2.6, "mean_absolute_difference_in_changes_between_members_as_percent_of_their_mean_size": 8.2}, "PBEsol against r²SCAN": {"on_each_member's_sign": {"agree": 2, "disagree": 0}, "on_each_pair's_order": {"agree": 1, "disagree": 0}, "mean_difference": 0.425, "mean_absolute_difference_as_percent_of_the_mean_size": 10.1, "mean_absolute_difference_in_changes_between_members_as_percent_of_their_mean_size": 11.2}}}, {"quantity": "the fall in the conductivity, as a mean over directions, at 300 K with 1e20 defects per cm³, in per cent", "methods_and_checks": ["Each value is from VASP's force constants in that method, our T-matrix for one defect, and phono3py's Boltzmann equation, with our own sum over the three lowest branches. HSE06 and PBEsol take part of their force constants from r²SCAN, so the three aren't independent. Scattering by free carriers is left out, and for dopants that give them the measured added resistivity is typically four times r²SCAN's. For other impurities r²SCAN's is typically off by a factor of 1.6, either way. Both missed our pass mark of 1.5. Defects nearly always lower the conductivity, so the tally of signs says little here."], "members": [{"member": "a charge of +1", "r²SCAN": 55.9, "HSE06": 55.0, "PBEsol": 56.5}, {"member": "a charge of −1", "r²SCAN": 61.5, "HSE06": 60.4, "PBEsol": 61.0}], "agreement": {"margin": 1.0, "all methods": {"on_each_member's_sign": {"agree": 2, "disagree": 0}, "on_each_pair's_order": {"agree": 1, "disagree": 0}}, "HSE06 against r²SCAN": {"on_each_member's_sign": {"agree": 2, "disagree": 0}, "on_each_pair's_order": {"agree": 1, "disagree": 0}, "mean_difference": -1.0, "mean_absolute_difference_as_percent_of_the_mean_size": 1.7, "mean_absolute_difference_in_changes_between_members_as_percent_of_their_mean_size": 3.6}, "PBEsol against r²SCAN": {"on_each_member's_sign": {"agree": 2, "disagree": 0}, "on_each_pair's_order": {"agree": 1, "disagree": 0}, "mean_difference": 0.05, "mean_absolute_difference_as_percent_of_the_mean_size": 0.9, "mean_absolute_difference_in_changes_between_members_as_percent_of_their_mean_size": 19.6}}}]}